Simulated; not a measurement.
{"formula": "Ta2CS2", "space_group": "P-3m1", "property": "pair of antisites", "of": {"defect": "C and S on each other's sites", "charge": 0}, "method": {"name": "r²SCAN+rVV10 supercell, relaxed in a fixed cell", "program": "dft", "known_error": "It wasn't checked against measurement; in our tests larger cells changed it by up to 0.52 eV, and may change it by more where the two atoms aren't neighbours or leave their sites."}, "notes": ["Two nearby atoms of unlike elements, from among C and S, were exchanged in a supercell of 60 atoms that repeats every 10.8 Å, and all atoms were relaxed in the fixed cell.", "The values leave out spin–orbit coupling."], "structure": {"cell": {"a": 3.275, "c": 8.623}, "sites": [["Ta", "2d", "1/3", "2/3", 0.1369], ["C", "1a", 0, 0, 0], ["S", "2d", "1/3", "2/3", 0.6769]], "relaxed_in": "r²SCAN+rVV10", "starting_structure": "a calculated one from the Materials Project"}, "values": {"energy_to_exchange_two_nearby_atoms_eV": 4.48}, "ground_state": {"method": "r²SCAN+rVV10", "program": "dft", "energy_above_hull_meV_per_atom": 14, "magnetic_order": "none"}, "notes_on_the_results": {"notes": ["The pair is C–S (3.37 Å), whose exchange takes 4.48 eV.", "The mean distance to the atoms that were nearest to each site goes from 2.23 to 2.48 Å with S on C's site (6 Ta) and from 2.48 to 2.05 Å with C on S's site (3 Ta). The distances that shorten by 0.4 Å or more, to under 3.6 Å, are 3 C–Ta from 2.48 to 2.05 Å.", "The swap is set against the supercell relaxed without it, which lies 0.03 eV under the undistorted crystal. A learned potential (PET-OMat) gave DFT its first guess, and found no other low minimum by pushing the atoms around this pair, leaving aside any in which it goes back. The relaxation kept any symmetry that the pair has, which may be all that stops its atoms from going back.", "The remaining notes are on the crystal's structure and ground state.", "The crystal lies 14 meV per atom above another structure of this formula, one from our own calculations in space group P3m1."]}, "run_times": {"this_property": ["The learned potential PET-OMat, relaxations of a supercell with an antisite pair (60 atoms, 1 defect position): 26 s on 16 vCPUs (AMD EPYC).", "r²SCAN+rVV10 relaxation in a fixed cell, 2 runs (60 atoms, 3×3×3 k-mesh): 79 s (7 steps) and 89 s (8 steps) on 16 vCPUs (AMD EPYC).", "r²SCAN+rVV10 single point, 4 runs (60 atoms): from 78 s (3×3×3 k-mesh, spin-polarised) to 3.4 min (162 k-points) on 16 vCPUs (AMD EPYC), summing to 9.1 min.", "r²SCAN+rVV10 single point, 2 runs (5 atoms): 8 s (324 k-points) and 14 s (1,944 k-points) on 4 vCPUs (AMD EPYC).", "Together these used 3.3 vCPU-hours.", "Its runs, timed or not, include those on the perfect crystal."]}}